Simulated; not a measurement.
{"formula": "Sr6YRh(BO3)6", "space_group": "R-3", "property": "surface energy and band edges", "of": {"face": "(1 0 -1 1)", "terminations": ["half a plane of O, with O at 0.22 Å, Sr at 0.51 Å, O at 0.60 Å, B at 0.71 Å, Sr at 1.05 Å, B at 1.26 Å, O at 1.64 Å, O at 1.72 Å, RhO2 at 2.11 Å, O at 2.50 Å, O at 2.58 Å, B at 2.96 Å, Sr at 3.17 Å, B at 3.51 Å, O at 3.63 Å, Sr at 3.71 Å, O at 4.00 Å, 2 O at 4.25 Å and Sr at 4.41 Å beneath it as cut", "half a plane of O, with Sr at 0.12 Å, O at 0.76 Å, B at 0.95 Å, YO2 at 1.28 Å, B at 1.61 Å, O at 1.81 Å, Sr at 2.44 Å, 2 O at 2.59 Å and O at 2.85 Å beneath it as cut"]}, "method": {"name": "r²SCAN on a slab", "program": "dft"}, "notes": ["The cut leaves half of one plane on each side, and a face that ends in a whole plane can have very different values.", "The cut breaks 19.3 Sr–O (2.55 to 2.87 Å), 3.5 B–O (1.38 to 1.39 Å) and 1.8 Y–O (2.27 Å) bonds per nm², for the two new faces together.", "The slab's two sides differ, so its energy and stress are their means, and any pair of numbers is in the order of the terminations.", "The slab is bare and stoichiometric. A learned potential (PET-OMat) chose its cut.", "The remaining notes are on the crystal's structure and ground state.", "In our tests on compounds of Rh, Ir, Pd, Pt or Au with oxygen or a halogen, the gap in r²SCAN was typically 30 to 50% narrower than HSE06's, which may itself be too wide."], "caution": "Some of these results are doubtful; see the notes after them.", "structure": {"cell": {"a": 12.231, "c": 9.116}, "sites": [["Sr", "18f", 0.0427, 0.4708, 0.3034], ["Y", "3a", 0, 0, 0], ["Rh", "3b", 0, 0, 0.5], ["B", "18f", 0.0562, 0.1928, 0.2408], ["O", "18f", 0.0071, 0.2631, 0.1873], ["O", "18f", 0.0322, 0.8726, 0.1534], ["O", "18f", 0.0419, 0.1631, 0.3895]], "relaxed_in": "r²SCAN", "starting_structure": "a calculated one from the Materials Cloud three-dimensional crystals database, as copied in the data set Massive Atomic Diversity", "slab": {"atoms": 192, "thickness_A": 20.7, "surface_cell": {"a": 7.69, "b": 15.25, "gamma": 103.7}}}, "values": {"mean_surface_energy_J_per_m2": null, "ionisation_energy_eV": null, "electron_affinity_eV": null}, "ground_state": {"method": "r²SCAN", "program": "dft", "energy_above_hull_meV_per_atom": 0, "magnetic_order": "none"}, "notes_on_the_results": {"notes": ["As cut, the slab has an electric field inside, from a polar cut or from charge that passes between its sides, and it wasn't relaxed. Another termination of this face needn't have one. Such a field tilts a slab's levels, and makes its energy depend on its thickness. So its figures are unreliable, and none is given as a value."], "on_the_method": {"known_error": "None applies, since it gives no value."}}, "run_times": {"this_property": ["The learned potential PET-OMat, first guess at the structure, which DFT may not use (32 atoms): 12 s on 4 vCPUs (AMD EPYC).", "The learned potential PET-OMat, screening and relaxations of candidate slabs, 5 runs: from 10 s (at most 128 atoms) to 21 min (at most 128 atoms, 12 faces) on 16 vCPUs (AMD EPYC), summing to 45 min.", "r²SCAN relaxation in a fixed cell, 8 runs (cell with vacuum): from 1.7 min (160 atoms, 3 k-points, 9 steps) to 4.7 min (192 atoms, 6 k-points, 10 steps) on 16 vCPUs (AMD EPYC), summing to 23 min.", "r²SCAN single point, 19 runs: from 19 s (64 atoms, 24 k-points) to 10 min (192 atoms, 32 k-points, cell with vacuum) on 16 vCPUs, summing to 38 min.", "r²SCAN single point, 2 runs (32 atoms): 20 s (30 k-points) and 23 s (36 k-points) on 4 vCPUs (AMD EPYC).", "r²SCAN single point with band energies, 4 runs (cell with vacuum): from 4.3 min (192 atoms, 6 k-points, bands at 17 k-points) to 4.6 min (192 atoms, 8 k-points, bands at 14 k-points) on 16 vCPUs (AMD EPYC), summing to 18 min.", "r²SCAN single point with band energies (32 atoms, 3×3×3 k-mesh, bands at 1 k-point): 11 s on 4 vCPUs (AMD EPYC).", "HSE06 single point with band energies (32 atoms, 3×3×3 k-mesh, bands at 2 k-points): 26 s on 16 vCPUs (AMD EPYC).", "HSE06 single point, 3 runs (cell with vacuum): from 2.5 min (128 atoms, 2 k-points) to 6.0 min (160 atoms, 2 k-points) on 16 vCPUs (AMD EPYC), summing to 14 min.", "Together these used 37 vCPU-hours.", "These runs were for 6 cuts of its faces together."]}}